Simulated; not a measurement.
{"formula": "MgNbRh2", "space_group": "I4/mmm", "property": "plasma frequency and Fermi velocity", "method": {"name": "r²SCAN", "program": "The DFT code and BoltzTraP2 26.3.1", "known_error": "In our tests on 28 metals, its plasma frequencies missed the measured ones by 13% in the median and were mostly too high, most of all in the magnets Fe and FeSn, at 1.7 and 2.6 times the measured."}, "notes": ["BoltzTraP2 interpolated the bands from 716 irreducible k-points. The sums over the Fermi surface are at 300 K, without spin–orbit coupling. The plasma frequency is Drude's, unscreened. All electrons are taken to have one mean free path λ, which isn't calculated. Correlations that make electrons heavier are left out."], "caution": "The crystal's structure or ground state is in some doubt; see the notes after the results.", "structure": {"cell": {"a": 4.249, "c": 6.775}, "sites": [["Mg", "2a", 0, 0, 0], ["Nb", "2b", 0, 0, 0.5], ["Rh", "4d", 0, 0.5, 0.25]], "relaxed_in": "r²SCAN", "starting_structure": "a calculated one from the Open Quantum Materials Database"}, "values": {"plasma_frequency_eV": 4.25, "rms_fermi_velocity_1e5_m_per_s": 5.44, "resistivity_times_mean_free_path_1e-16_ohm_m2": 15.1, "lowest_plasma_frequency_eV": 2.11, "highest_plasma_frequency_eV": 6.74, "resistivity_times_mean_free_path_along_best_axis_1e-16_ohm_m2": 6.12, "resistivity_times_mean_free_path_along_worst_axis_1e-16_ohm_m2": 55.7}, "ground_state": {"method": "r²SCAN", "program": "dft", "energy_above_hull_meV_per_atom": 13, "magnetic_order": "none"}, "notes_on_the_results": {"notes": ["The plasma frequency is 2.11 eV in the ab plane and 6.74 along c, with a root mean square of 4.25. On their own k-mesh, these sums have 0.36 states per eV and atom at the Fermi level.", "The resistivity times λ is 55.7 × 10⁻¹⁶ Ω m² in the ab plane and 6.12 along c, with a harmonic mean of 15.1.", "The remaining notes are on the crystal's structure and ground state.", "Learned potentials relaxed some other structures of this formula and put them higher, and DFT didn't calculate them, so one may still be lower."]}, "run_times": {"this_property": ["r²SCAN single point with band energies, 5 runs (4 atoms, 9×9×9 k-mesh): from 7 s (bands at 114 k-points) to 13 s (bands at 716 k-points) on 4 vCPUs (AMD EPYC), summing to 49 s.", "BoltzTraP2, band interpolation and Boltzmann transport, 3 runs (4 atoms, 5 bands): from 5 s (114 irreducible k-points) to 9 s (716 irreducible k-points) on 4 vCPUs (AMD EPYC), summing to 21 s.", "Together these used 4.7 vCPU-minutes."]}}